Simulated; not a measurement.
{"formula": "EuSe", "space_group": "Fm-3m", "property": "optical response and colour of a metal", "method": {"name": "r²SCAN+rVV10", "program": "dft", "known_error": "In our tests on 21 metals, its reflectance near 633 nm missed the measured one by 4 percentage points in the median, but by 19 to 28 in copper, TiN and AuAl₂, and in an earlier test by 38 in VN."}, "notes": ["The spectrum is that of independent particles, without local fields or spin–orbit coupling. The free electrons' damping isn't calculated, but taken as 0.1 eV. The transitions between bands are smeared by 0.1 eV, and their lifetimes, which would smooth peaks and dips, are left out.", "A reflectance is a flat surface's at normal incidence, and the colour is that of its mirror reflection in daylight. They and ε are means over polarisations. The film is free-standing and has that mean ε, and the sunlight is AM1.5G. The sphere is far smaller than the wavelength, and a value for a range is a mean over photon energy. The dip is the lowest clear local minimum from 390 to 750 nm, and its place is only rough.", "These are the figures of the magnetic order that is given, and can change much with that order. The plasma energy and colour can be far off if the moments are false. r²SCAN+rVV10 misplaces the f levels of Eu, so the transitions from or to them are unreliable.", "The remaining notes are on the crystal's structure and ground state.", "r²SCAN can make the volume of a compound of divalent Eu 5% too small."], "caution": "Some of these results are doubtful; see the notes after them.", "structure": {"cell": {"a": 6.078}, "sites": [["Eu", "4a", 0, 0, 0], ["Se", "4b", 0.5, 0.5, 0.5]], "relaxed_in": "r²SCAN+rVV10", "starting_structure": "a measured one from the Crystallography Open Database"}, "values": {"unscreened_plasma_energy_of_free_electrons_eV": null, "lowest_plasmon_eV": null, "interband_onset_eV": null, "reflectance_percent": {"450 nm": 18, "550 nm": 16, "633 nm": 15, "650 nm": 15}, "permittivity_at_633_nm": {"ε1": 4.1, "ε2": 2.2}, "dip_in_reflectance": {"wavelength_nm": 630, "reflectance_percent": 15}, "interband_ε2": {"0.5 eV": 12, "0.75 eV": 11, "1 eV": 6.8, "1.25 eV": 4.8, "1.5 eV": 3.7, "2 eV": 2.1, "3 eV": 1.8, "5 eV": 5.2}, "colour_CIELAB": {"L*": 47, "a*": 0, "b*": -4, "C*": 4}, "sunlight_absorbed_by_an_opaque_piece_percent": 78, "daylight_through_a_10_nm_film_percent": 79, "absorption_of_a_small_sphere_in_water_um2_per_um3": {"400 to 700 nm": 6.3, "700 to 1350 nm": 9.6}, "mean_interband_ε2_from_800_to_2500_nm": 7.7}, "ground_state": {"method": "r²SCAN+rVV10", "program": "dft", "energy_above_hull_meV_per_atom": 0, "magnetic_order": "ferromagnetic"}, "notes_on_the_results": {"notes": ["In this method it is a semimetal, whose few free carriers depend on how the Fermi level is smeared. Their plasma energy comes out about 1.0 eV, which is too rough to count as a value, and the plasmon gets none either.", "The mean ε₂ of the transitions between bands is already over 1 at 0.3 eV, the lowest energy that is looked at, so no onset is given.", "Between 0.5 and 5 eV, a small sphere of it in water absorbs with its most prominent peak at 1.30 eV, where its cross-section for each volume is 10 μm² per μm³ and ε is 3.0 + 4.5i. By 5 eV that cross-section has risen further, to 27. The sphere's plasmon needs ε₁ near −3.5 and a small ε₂.", "The remaining notes are on the crystal's structure and ground state.", "Its volume ends 5% smaller than in the measured structure from which it began, which is beyond the usual error.", "r²SCAN puts europium's filled 4f states too high, which often closes a gap, and then makes its magnetic order unreliable. In that functional the crystal's electrons nearly fill whole bands, so the real one may well be a semiconductor.", "r²SCAN+rVV10 can choose the wrong magnetic order in a metal."]}, "run_times": {"this_property": ["r²SCAN+rVV10 single point with independent-particle optics (2 atoms, 16×16×16 k-mesh, 29 empty bands, spin-polarised): 6.3 min on 4 vCPUs (AMD EPYC)."]}}